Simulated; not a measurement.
{"formula": "VMnPtGa", "space_group": "F-43m", "property": "optical response and colour of a metal", "method": {"name": "r²SCAN", "program": "dft", "known_error": "In our tests on 21 metals, its reflectance near 633 nm missed the measured one by 4 percentage points in the median, but by 19 to 28 in copper, TiN and AuAl₂, and in an earlier test by 38 in VN."}, "notes": ["The spectrum is that of independent particles, without local fields or spin–orbit coupling. The free electrons' damping isn't calculated, but taken as 0.1 eV. The transitions between bands are smeared by 0.1 eV, and their lifetimes, which would smooth peaks and dips, are left out.", "A reflectance is a flat surface's at normal incidence, and the colour is that of its mirror reflection in daylight. They and ε are means over polarisations. The film is free-standing and has that mean ε, and the sunlight is AM1.5G. The sphere is far smaller than the wavelength, and a value for a range is a mean over photon energy. The dip is the lowest clear local minimum from 390 to 750 nm, and its place is only rough.", "These are the figures of the magnetic order that is given, and can change much with that order. The plasma energy and colour can be far off if the moments are false.", "The lowest plasmon is taken as the first energy at which ε₁ rises through zero with an ε₂ under 2, or under 5 if that zero is sharp. The strongest peak of energy loss can lie far higher.", "The remaining notes are on the crystal's structure and ground state.", "r²SCAN can give a metal moments that are too large, or that the real one lacks, and can choose the wrong order."], "values": {"unscreened_plasma_energy_of_free_electrons_eV": 4.61, "lowest_plasmon_eV": 1.06, "interband_onset_eV": null, "width_of_clear_window_above_plasmon_eV": 0.0, "reflectance_percent": {"450 nm": 47, "550 nm": 51, "633 nm": 49, "650 nm": 48}, "permittivity_at_633_nm": {"ε1": 15, "ε2": 20}, "dip_in_reflectance": {"wavelength_nm": 420, "reflectance_percent": 42}, "interband_ε2": {"0.5 eV": 23, "0.75 eV": 3.9, "1 eV": 2.1, "1.25 eV": 5.1, "1.5 eV": 9.6, "2 eV": 21, "3 eV": 15, "5 eV": 5.8}, "colour_CIELAB": {"L*": 76, "a*": -1, "b*": 5, "C*": 5}, "sunlight_absorbed_by_an_opaque_piece_percent": 51, "daylight_through_a_10_nm_film_percent": 21, "absorption_of_a_small_sphere_in_water_um2_per_um3": {"400 to 700 nm": 11, "700 to 1350 nm": 7.2}, "mean_interband_ε2_from_800_to_2500_nm": 6.5}, "structure": {"cell": {"a": 6.126}, "sites": [["V", "4a", 0, 0, 0], ["Mn", "4c", 0.25, 0.25, 0.25], ["Pt", "4b", 0.5, 0.5, 0.5], ["Ga", "4d", 0.75, 0.75, 0.75]], "relaxed_in": "r²SCAN", "starting_structure": "a calculated one from the Alexandria database"}, "ground_state": {"method": "r²SCAN", "program": "dft", "energy_above_hull_meV_per_atom": 0, "magnetic_order": "ferrimagnetic"}, "notes_on_the_results": {"notes": ["With the transitions between bands, the lowest plasmon lies at 1.06 eV, where the mean ε₁ rises through zero and ε₂, with the free electrons' part, is 4.0. With such a loss a zero counts only if its width is under a fifth of its energy, and this one's width is 0.13 eV, which depends on the assumed damping.", "Up to 8 eV, the mean ε₂ of the transitions between bands has local peaks of 23 at 2.1 eV, 20 at 3.8 eV, 8.8 at 6.2 eV and 8.7 at 7.3 eV. It is already over 1 at 0.3 eV, the lowest energy that is looked at, so no onset is given. It is over 1 at the plasmon, so no clear window, in which it would stay under 1, opens there.", "Between 0.5 and 5 eV, a small sphere of it in water absorbs with its most prominent peak at 4.96 eV, where its cross-section for each volume is 87 μm² per μm³ and ε is −2.5 + 5.9i. The sphere's plasmon needs ε₁ near −3.5 and a small ε₂."]}, "run_times": {"this_property": ["r²SCAN single point with independent-particle optics (4 atoms, 15×15×15 k-mesh, 65 bands, k·p interpolation between the k-points, spin-polarised): 95 s on 4 vCPUs (Intel Xeon)."]}}